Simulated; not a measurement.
{"material": "amorphous Nb₃₅Si₇Te₅₈ oxide", "nominal_atomic_percent": {"Nb": 11.02, "O": 68.5, "Si": 2.2, "Te": 18.27}, "how_its_cells_were_made": "The learned potential PET-MAD-S 1.6 cooled 6 melts of about 100 atoms (starting temperature 3200 to 3800 K) at 69 to 84 K/ps, with its pressure corrected to DFT's, to 45% of their starting temperature, and then to 300 K in a few ps. VASP, in r²SCAN+rVV10 without spin, then relaxed each glass's atoms and volume at 0 K. Springs kept the hot anions from pairing. So fast a quench leaves more disorder than a real glass has, and the composition may really crystallise or unmix.", "cells": 6, "density": {"method": "The volume that VASP's r²SCAN+rVV10 gave after the learned potential's quench.", "known_error": "It was 4% from the measured density (root mean square) in 45 oxide glasses and dense films.", "g_per_cm3": 4.98}, "thermal_conductivity": {"method": "Calculated by the harmonic theory of Allen and Feldman, in r²SCAN+rVV10 without spin, by our plane-wave PAW DFT code. That relaxed each cell's atoms again at its volume, to 0.003 eV/Å, and found its force constants by perturbation theory, at 500 eV and Γ. They were interpolated to 4×4×4 wavevectors, with the long-ranged forces of the Born charges. A mode's diffusivity sums its couplings to the others by the heat flux, and we gave that sum's delta function a Gaussian's standard deviation of 0.98 to 1.1 meV, which is four spacings of the lower half of the modes. The modes have Bose–Einstein statistics, and the structure is frozen at every temperature. Anharmonicity, the long free paths of sound waves, any electrons' heat and a film's interfaces are left out.", "known_error": "It usually reads low, and it failed its check on films. For about 55 bulk oxide glasses at room temperature, it gave a median 0.8 of the measured value, and 0.65 to 1.1 for eight in ten. About a quarter of those were measured as diffusivities, which we multiplied by our own heat capacities. For 19 oxide and nitride films the median was 0.8 too, but that range was 0.5 to 1.6, and it predicted the changes between one laboratory's films no better than assuming none. In–Zn and In–Ga–Zn oxides read 0.45 to 0.75, and no oxide of Hf or Zr could be checked. Other temperatures are nearly unchecked, and the cold values can be much lower still, as Si₃N₄'s was at 100 K.", "numerical_tests": "In tests on three to fourteen oxide cells each, other k-points, a higher cutoff or HSE06 moved the value at 300 K by under 2%. Twice the atoms moved Al₂O₃'s by 2%, and SiO₂'s by −1 ± 8%. VASP's force constants, with our own sum, agreed within 3% in two cells.", "at_300_k_w_per_m_k": 0.579, "its_standard_error_over_the_cells": 0.01, "by_cell_at_300_k_w_per_m_k": {"1": 0.572, "2": 0.585, "3": 0.613, "4": 0.552, "5": 0.595, "6": 0.554}, "thermal_diffusivity_at_300_k_mm2_per_s": 0.279, "by_temperature_w_per_m_k": {"100 K": 0.319, "150 K": 0.42, "200 K": 0.49, "250 K": 0.541, "300 K": 0.579, "400 K": 0.627, "500 K": 0.655, "600 K": 0.673}}, "minimum_thermal_conductivity": {"method": "Cahill and Pohl's formula, for comparison, with the speeds of sound from Voigt's averages of VASP's r²SCAN+rVV10 elastic constants. For those a learned potential proposed how the ions follow a strain.", "known_error": "For about 75 oxides and nitrides, the value at 300 K was a median 1.0 times the measured one, and 0.7 to 1.6 for eight in ten. Such cells' Young's moduli average about a fifth under the measured ones, so the speeds are probably a tenth low.", "longitudinal_and_transverse_speeds_km_per_s": [3.64, 2.08], "at_300_k_w_per_m_k": 0.67, "at_high_temperature_w_per_m_k": 0.71}, "thermodynamics": {"method": "Our harmonic sums over the same r²SCAN+rVV10 modes of our DFT code, at constant volume.", "known_error": "They weren't checked against measurements. They leave out anharmonicity, expansion, the glass transition and the configurational entropy.", "heat_capacity_j_per_g_k": {"100 K": 0.191, "150 K": 0.273, "200 K": 0.335, "250 K": 0.381, "300 K": 0.416, "400 K": 0.462, "500 K": 0.489, "600 K": 0.506}, "vibrational_entropy_at_300_k_j_per_k_and_mole_of_atoms": 21.7, "zero_point_energy_mev_per_atom": 68.3}, "vibrations": {"method": "Our sums over the same harmonic r²SCAN+rVV10 modes and Allen–Feldman diffusivities of our DFT code, with the cells pooled. A participation ratio is 1 where all atoms share a mode's energy equally.", "known_error": "They weren't checked against measurements. In four cells of various glasses, VASP's wavenumbers agreed within about 5 cm⁻¹ (root mean square). So small a cell describes the lowest band poorly, and overstates a localised mode's participation ratio.", "columns": ["per cent of the modes", "their mean diffusivity in mm²/s", "per cent of the conductivity at 300 K", "their mean participation ratio at Γ", "per cent of the infrared intensity at Γ, by the Born charges of every cell"], "by_wavenumber_per_cm": {"0 to 100": [13.0, 0.443, 27.0, 0.28, 1.8], "100 to 200": [18.4, 0.294, 24.6, 0.4, 6.7], "200 to 300": [17.3, 0.271, 19.8, 0.4, 13.4], "300 to 400": [13.3, 0.231, 11.7, 0.34, 12.2], "400 to 500": [10.9, 0.16, 5.7, 0.22, 10.8], "500 to 600": [6.6, 0.157, 2.8, 0.14, 17.7], "600 to 700": [7.6, 0.234, 4.0, 0.19, 19.4], "700 to 800": [5.6, 0.306, 3.1, 0.19, 8.8], "800 to 900": [4.2, 0.174, 1.0, 0.12, 4.6], "900 to 1000": [2.4, 0.075, 0.2, 0.06, 3.4], "1000 to 1100": [0.7, 0.069, 0.0, 0.03, 1.3]}}, "dielectric_response": {"method": "Perturbation theory in r²SCAN+rVV10 by our DFT code, on a shifted 2×2×2 mesh, with the ions' part from the harmonic modes at Γ. One soft mode can dominate that part in a cell, so these are medians over every cell.", "known_error": "These weren't themselves checked against measurements. In 356 oxide cells both constants were a median 2% above those of a method in VASP, whose static constant erred by about 25% against measured oxides. That one was 1.6 to 1.8 times too high for five of nine films with much La or Zr, and only 0.4 to 0.6 of the four highest measured constants, those of Nb₂O₅, SrTa₂O₆, LaLuO₃ and a bismuth borate.", "electronic_dielectric_constant": 4.4, "static_dielectric_constant": 23.9, "mean_born_charges_e": {"Nb": 6.33, "O": -2.3, "Si": 3.98, "Te": 4.33}}, "run_times": ["r²SCAN+rVV10 relaxation, perturbation theory with a field and Allen–Feldman sums in our DFT code, 6 runs (98 to 102 atoms): 597 to 776 s each on 16 vCPUs (AMD EPYC)."]}